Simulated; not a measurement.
{"material": "Zr₂Ga on 6H-SiC(000-1)", "family": "contacts to silicon carbide", "design": {"semiconductor": "6H-SiC", "face": "(000-1)", "contact": "Zr2Ga"}, "name": "Zr₂Ga on 6H-SiC(000-1)", "semiconductor": "6H-SiC", "semiconductor_face": "(000-1)", "contact": "Zr2Ga", "contact_structure": "relaxed from COD 1524521", "contact_space_group": "I4/mcm", "spin": "none, so any magnetic order is left out", "terminating_element": null, "segregated_element": null, "method": "Periodic cells of alternating semiconductor and contact, each with two interfaces and its own orientation of the contact, which takes the strain. The learned potential PET-MAD chose each cell's endings and arrangement. Our DFT code then relaxed all but the semiconductor's middle in r²SCAN (PAW, 480 eV). A barrier joins r²SCAN's Fermi level to the bulk's HSE06 band edges through the electrostatic potential in that middle, with spin–orbit coupling in the valence edge. It is the named face's, and the interface energy is the mean of that face's and the opposite one's. The interface energy is against the bulk semiconductor and the strained contact, whose strain energy is the learned potential's, at the chemical potentials given, which are in the middle of any range that is left free, and against the pure element for any added atoms. That with no reservoir has each cell at the potentials that favour it least, of those that the two crystals allow. A relaxation has settled once its forces are under 0.12 eV/Å and the next step promises under 0.03 eV, or once they are under 0.35 eV/Å and two steps have gained under 0.03 eV.", "check_against_measurements": {"summary": "This method failed its comparison with measurements on such contacts. Against 8 published barriers of cleanly laid or reacted contacts on bare 6H-SiC, it was 0.39 eV off (root mean square), and 0.18 eV too high on average. Seven more, on oxygen-covered 3C-SiC, were 0.71 eV too low. Over all 15, the difference between two contacts was 0.51 eV off, which is worse than the 0.41 eV of predicting none, and had the right sign in only 12 of 23 pairs that differ by 0.2 eV or more. Most compounds, and interface energies, are unchecked. The calculated gaps are 0.11 to 0.14 eV under the measured ones in Hara's thesis (Kyoto University). So these values are this method's, and aren't known to be a real contact's.", "properties": {}}, "notes": ["on this polar face the barrier is rough, as the potential's slope in the semiconductor's middle is followed in a straight line to the face", "every interface is clean and at 0 K; the search lets the outer 3 to 4 Å of each crystal mix, which for a reactive metal can take up most or all of the contact, as that may be only 11 Å thick", "the search is short and can miss the lowest arrangement, and the barriers have no image lowering or band bending", "the k-mesh is shifted to leave out the zone's centre, so states at a band's very edge aren't sampled; a negative barrier means that the Fermi level lies in the band, and its size is rough", "VASP supplied the band edges' small steps from the k-mesh to the true extrema, and the spin–orbit shift", "the search could add or remove outer atoms, so the element that meets the contact needn't be the one that usually ends this face"], "caution": "Some of these results are doubtful; see the notes after them.", "electron_barrier_eV": 0.93, "hole_barrier_eV": 1.98, "hse06_band_gap_eV": 2.91, "interface_energy_J_per_m2": 0.99, "interface_energy_with_no_reservoir_J_per_m2": 1.52, "values_are": "means over the cells", "cells_without_a_result": 0, "barrier_standard_error_eV": 0.3, "barrier_standard_error_is": "from these cells' scatter", "chemical_potentials_against_the_elements_eV": {"Si": -0.36, "C": -0.36, "Zr": -0.4, "Ga": -0.81}, "cells": [{"contact_face": "(101)", "contact_strains_percent": [1.7, -2.5], "area_angstrom2": 57.4, "formula": "C56Ga12Si63Zr28", "electron_barrier_eV": 1.22, "hole_barrier_eV": 1.69, "interface_energy_J_per_m2": 0.91, "rough_electron_barrier_at_the_opposite_face_eV": 0.92, "k_mesh": [6, 4, 1], "largest_force_eV_per_angstrom": 0.087, "relaxation_settled": true, "thickest_mixed_layer_angstrom": 2.4, "contact_atoms": 40, "contact_atoms_over_3.6_angstrom_from_the_semiconductors": 20, "structure_from_the_learned_potential": {"lattice_angstrom": [[4.615, 2.664, 0.0], [-7.692, 7.993, 0.0], [2.261, 0.685, 36.475]], "species": ["Zr", "Zr", "Ga", "Ga", "Zr", "Zr", "Zr", "Zr", "Ga", "Ga", "Zr", "Zr", "Si", "Si", "Si", "Si", "Si", "Si", "Si", "Si", "Si", "C", "C", "C", "C", "C", "C", "C", "Si", "Si", "Si", "Si", "Si", "Si", "Si", "C", "C", "C", "C", "C", "C", "C", "Si", "Si", "Si", "Si", "Si", "Si", "Si", "C", "C", "C", "C", "C", "C", "C", "Si", "Si", "Si", "Si", "Si", "Si", "Si", "C", "C", "C", "C", "C", "C", "C", "Si", "Si", "Si", "Si", "Si", "Si", "Si", "C", "C", "C", "C", "C", "C", "C", "Si", "Si", "Si", "Si", "Si", "Si", "Si", "C", "C", "C", "C", "C", "C", "C", "Si", "Si", "Si", "Si", "Si", "Si", "Si", "C", "C", "C", "C", "C", "C", "C", "Si", "Si", "Si", "Si", "Si", "Si", "Si", "C", "C", "C", "C", "C", "C", "C", "Zr", "Zr", "Zr", "Zr", "Si", "Si", "Si", "Si", "Si", "Zr", "Zr", "Zr", "Ga", "Zr", "Ga", "Zr", "Zr", "Ga", "Ga", "Zr", "Zr", "Zr", "Zr", "Ga", "Ga", "Zr", "Zr", "Zr", "Zr", "Ga", "Ga", "Zr", "Zr"], "cartesian_positions_angstrom": [[-4.562, 4.857, -15.614], [1.637, 2.175, -15.527], [0.046, 4.624, -15.179], [-6.088, 7.326, -15.176], [-3.411, 7.969, -15.066], [-1.87, 2.581, -14.972], [-2.031, 5.487, -13.422], [-0.314, 0.247, -13.169], [0.534, 6.312, -13.046], [-5.349, 9.055, -12.918], [-5.124, 6.175, -12.668], [0.524, 3.415, -12.581], [-3.022, 7.968, -12.538], [-1.976, 2.48, -12.392], [-1.535, 4.418, -10.498], [0.007, 7.067, -10.451], [0.01, 1.699, -10.408], [3.065, 1.789, -10.388], [-6.259, 7.144, -10.382], [-3.092, 7.14, -10.361], [1.644, 4.487, -10.284], [-4.66, 6.211, -9.878], [0.045, 3.552, -9.882], [-1.546, 6.199, -9.818], [-3.062, 3.594, -9.739], [-6.149, 8.882, -9.718], [-3.118, 8.891, -9.682], [3.11, 3.544, -9.673], [-1.54, 6.211, -7.902], [-4.639, 6.216, -7.913], [0.018, 3.551, -7.916], [-3.073, 3.575, -7.863], [-6.151, 8.883, -7.842], [-3.094, 8.884, -7.827], [3.096, 3.547, -7.817], [0.001, 5.324, -7.283], [-1.537, 7.984, -7.267], [-3.089, 5.349, -7.272], [-1.524, 2.683, -7.265], [-4.625, 7.977, -7.24], [1.538, 2.671, -7.243], [-7.682, 7.992, -7.207], [-4.618, 7.986, -5.344], [-3.08, 5.337, -5.361], [-1.533, 7.989, -5.357], [-1.531, 2.674, -5.355], [0.0, 5.327, -5.365], [0.004, -0.0, -5.329], [1.535, 2.669, -5.345], [1.542, 0.892, -4.714], [-4.616, 6.214, -4.72], [-3.075, 8.875, -4.721], [-3.077, 3.556, -4.736], [-1.537, 6.214, -4.731], [3.076, 3.559, -4.721], [0.001, 3.558, -4.72], [1.538, 0.888, -2.831], [-4.615, 6.217, -2.831], [-3.077, 8.882, -2.831], [-3.077, 3.553, -2.831], [-1.538, 6.217, -2.831], [3.077, 3.553, -2.831], [0.0, 3.553, -2.831], [0.0, 1.776, -2.204], [-6.153, 7.105, -2.204], [-4.615, 9.77, -2.204], [0.0, 7.105, -2.204], [-3.077, 7.105, -2.204], [1.538, 4.441, -2.204], [-1.538, 4.441, -2.204], [0.0, 1.776, -0.317], [-6.153, 7.105, -0.317], [-4.615, 9.77, -0.317], [0.0, 7.105, -0.317], [-3.077, 7.105, -0.317], [1.538, 4.441, -0.317], [-1.538, 4.441, -0.317], [-4.615, 7.993, 0.307], [-3.077, 5.329, 0.307], [-1.538, 7.993, 0.307], [-1.538, 2.664, 0.307], [0.0, 5.329, 0.307], [0.0, 0.0, 0.307], [1.538, 2.664, 0.307], [-4.615, 7.993, 2.2], [-3.077, 5.329, 2.2], [-1.538, 7.993, 2.2], [-1.538, 2.664, 2.2], [0.0, 5.329, 2.2], [0.0, 0.0, 2.2], [1.538, 2.664, 2.2], [0.0, 1.776, 2.831], [-6.153, 7.105, 2.831], [-4.615, 9.77, 2.831], [0.0, 7.105, 2.831], [-3.077, 7.105, 2.831], [1.538, 4.441, 2.831], [-1.538, 4.441, 2.831], [-0.003, 1.791, 4.709], [-6.155, 7.101, 4.702], [-4.595, 9.771, 4.703], [-0.013, 7.102, 4.725], [-3.078, 7.095, 4.732], [1.533, 4.438, 4.731], [-1.534, 4.432, 4.718], [1.545, 0.896, 5.295], [-4.637, 6.219, 5.348], [-3.063, 8.881, 5.356], [-3.081, 3.563, 5.333], [-1.544, 6.194, 5.363], [3.088, 3.545, 5.328], [-0.001, 3.55, 5.378], [1.573, 0.924, 7.14], [3.122, 3.543, 7.21], [-3.071, 3.567, 7.221], [-4.691, 6.248, 7.246], [-3.038, 8.898, 7.259], [-1.572, 6.138, 7.271], [-0.053, 3.512, 7.311], [-1.594, 2.62, 7.852], [-4.605, 8.045, 7.859], [0.04, 5.311, 7.904], [-1.562, 7.905, 7.907], [1.561, 2.669, 7.887], [-3.171, 5.365, 7.907], [0.08, 0.043, 7.886], [0.033, 7.073, 9.555], [1.71, 4.367, 9.514], [-3.196, 7.274, 9.674], [1.894, 1.107, 9.737], [-3.44, 10.435, 9.838], [-5.851, 6.588, 10.685], [-1.205, 4.853, 10.751], [2.275, 2.884, 11.834], [-3.738, 5.616, 11.913], [-0.285, 2.142, 12.122], [-1.658, 7.356, 12.522], [1.019, 5.318, 12.644], [-3.118, 9.929, 12.79], [-5.03, 7.936, 12.974], [-1.618, 4.516, 13.092], [-3.728, 5.573, 14.638], [2.392, 2.971, 14.548], [0.537, 0.879, 14.761], [-0.918, 6.11, 14.922], [-2.541, 8.641, 15.28], [-0.999, 3.236, 15.396], [-5.042, 7.901, 16.55], [1.139, 5.192, 16.686], [1.147, 2.329, 17.03], [-0.424, 7.673, 17.061], [3.876, 2.931, 17.374], [-2.254, 5.537, 17.439], [-2.564, 8.65, 18.688], [-0.999, 3.254, 18.746], [1.79, 3.809, 19.148], [-4.37, 6.536, 19.077], [1.753, 0.958, 19.578], [0.205, 6.282, 19.587]]}, "structure_relaxed_in_r2scan": {"lattice_angstrom": [[4.615, 2.664, 0.0], [-7.692, 7.993, 0.0], [2.359, 0.917, 36.511]], "species": ["Zr", "Zr", "Ga", "Ga", "Zr", "Zr", "Zr", "Zr", "Ga", "Ga", "Zr", "Zr", "Si", "Si", "Si", "Si", "Si", "Si", "Si", "Si", "Si", "C", "C", "C", "C", "C", "C", "C", "Si", "Si", "Si", "Si", "Si", "Si", "Si", "C", "C", "C", "C", "C", "C", "C", "Si", "Si", "Si", "Si", "Si", "Si", "Si", "C", "C", "C", "C", "C", "C", "C", "Si", "Si", "Si", "Si", "Si", "Si", "Si", "C", "C", "C", "C", "C", "C", "C", "Si", "Si", "Si", "Si", "Si", "Si", "Si", "C", "C", "C", "C", "C", "C", "C", "Si", "Si", "Si", "Si", "Si", "Si", "Si", "C", "C", "C", "C", "C", "C", "C", "Si", "Si", "Si", "Si", "Si", "Si", "Si", "C", "C", "C", "C", "C", "C", "C", "Si", "Si", "Si", "Si", "Si", "Si", "Si", "C", "C", "C", "C", "C", "C", "C", "Zr", "Zr", "Zr", "Zr", "Si", "Si", "Si", "Si", "Si", "Zr", "Zr", "Zr", "Ga", "Zr", "Ga", "Zr", "Zr", "Ga", "Ga", "Zr", "Zr", "Zr", "Zr", "Ga", "Ga", "Zr", "Zr", "Zr", "Zr", "Ga", "Ga", "Zr", "Zr"], "cartesian_positions_angstrom": [[-4.603, 4.812, -15.649], [1.57, 2.132, -15.588], [0.022, 4.576, -15.213], [-6.119, 7.27, -15.169], [-3.407, 7.874, -15.058], [-1.871, 2.514, -14.984], [-2.072, 5.407, -13.512], [-0.336, 0.205, -13.159], [0.474, 6.274, -13.072], [-5.37, 9.013, -12.968], [-5.191, 6.132, -12.69], [0.435, 3.386, -12.607], [-3.056, 7.893, -12.538], [-2.045, 2.428, -12.434], [-1.524, 4.45, -10.51], [0.025, 7.078, -10.448], [0.015, 1.7, -10.424], [3.08, 1.802, -10.409], [-6.254, 7.173, -10.411], [-3.076, 7.163, -10.35], [1.656, 4.496, -10.289], [-4.647, 6.224, -9.86], [0.051, 3.562, -9.878], [-1.531, 6.22, -9.807], [-3.049, 3.599, -9.737], [-6.137, 8.901, -9.717], [-3.106, 8.913, -9.674], [3.11, 3.551, -9.671], [-1.535, 6.218, -7.9], [-4.637, 6.222, -7.907], [0.022, 3.556, -7.911], [-3.066, 3.58, -7.866], [-6.146, 8.89, -7.846], [-3.087, 8.897, -7.826], [3.098, 3.553, -7.82], [0.007, 5.331, -7.278], [-1.536, 7.991, -7.256], [-3.084, 5.352, -7.267], [-1.52, 2.687, -7.256], [-4.619, 7.986, -7.235], [1.542, 2.676, -7.237], [-7.678, 8.003, -7.202], [-4.616, 7.989, -5.344], [-3.079, 5.341, -5.361], [-1.532, 7.993, -5.355], [-1.528, 2.678, -5.354], [0.002, 5.33, -5.365], [0.007, 0.005, -5.328], [1.538, 2.672, -5.344], [1.544, 0.895, -4.711], [-4.615, 6.217, -4.717], [-3.074, 8.879, -4.718], [-3.076, 3.559, -4.733], [-1.535, 6.217, -4.728], [3.078, 3.562, -4.718], [0.004, 3.561, -4.718], [1.538, 0.888, -2.831], [-4.615, 6.217, -2.831], [-3.077, 8.882, -2.831], [-3.077, 3.553, -2.831], [-1.538, 6.217, -2.831], [3.077, 3.553, -2.831], [0.0, 3.553, -2.831], [0.0, 1.776, -2.204], [-6.153, 7.105, -2.204], [-4.615, 9.77, -2.204], [0.0, 7.105, -2.204], [-3.077, 7.105, -2.204], [1.538, 4.441, -2.204], [-1.538, 4.441, -2.204], [0.0, 1.776, -0.317], [-6.153, 7.105, -0.317], [-4.615, 9.77, -0.317], [0.0, 7.105, -0.317], [-3.077, 7.105, -0.317], [1.538, 4.441, -0.317], [-1.538, 4.441, -0.317], [-4.615, 7.993, 0.307], [-3.077, 5.329, 0.307], [-1.538, 7.993, 0.307], [-1.538, 2.664, 0.307], [0.0, 5.329, 0.307], [0.0, 0.0, 0.307], [1.538, 2.664, 0.307], [-4.615, 7.993, 2.2], [-3.077, 5.329, 2.2], [-1.538, 7.993, 2.2], [-1.538, 2.664, 2.2], [0.0, 5.329, 2.2], [0.0, 0.0, 2.2], [1.538, 2.664, 2.2], [0.0, 1.776, 2.831], [-6.153, 7.105, 2.831], [-4.615, 9.77, 2.831], [0.0, 7.105, 2.831], [-3.077, 7.105, 2.831], [1.538, 4.441, 2.831], [-1.538, 4.441, 2.831], [-0.006, 1.791, 4.712], [-6.156, 7.1, 4.706], [-4.602, 9.772, 4.708], [-0.013, 7.101, 4.728], [-3.079, 7.095, 4.735], [1.529, 4.439, 4.732], [-1.536, 4.435, 4.722], [1.54, 0.894, 5.302], [-4.637, 6.218, 5.35], [-3.066, 8.882, 5.35], [-3.082, 3.564, 5.334], [-1.544, 6.195, 5.365], [3.083, 3.546, 5.327], [-0.006, 3.55, 5.377], [1.558, 0.915, 7.148], [3.112, 3.559, 7.213], [-3.063, 3.557, 7.222], [-4.682, 6.238, 7.25], [-3.051, 8.898, 7.25], [-1.571, 6.156, 7.276], [-0.042, 3.52, 7.311], [-1.58, 2.632, 7.87], [-4.617, 8.04, 7.858], [0.042, 5.319, 7.893], [-1.565, 7.914, 7.908], [1.56, 2.669, 7.887], [-3.158, 5.358, 7.915], [0.055, 0.032, 7.879], [0.046, 7.074, 9.549], [1.724, 4.38, 9.561], [-3.237, 7.319, 9.695], [1.828, 1.146, 9.74], [-3.443, 10.387, 9.851], [-5.892, 6.592, 10.712], [-1.064, 4.828, 10.805], [2.272, 2.888, 11.856], [-3.763, 5.604, 11.915], [-0.285, 2.102, 12.142], [-1.661, 7.298, 12.506], [0.987, 5.253, 12.76], [-3.098, 9.834, 12.77], [-5.041, 7.9, 13.007], [-1.655, 4.455, 13.095], [-3.763, 5.544, 14.648], [2.401, 2.926, 14.565], [0.54, 0.818, 14.747], [-0.951, 6.069, 14.917], [-2.53, 8.584, 15.307], [-0.983, 3.168, 15.372], [-5.027, 7.928, 16.568], [1.136, 5.234, 16.647], [1.176, 2.374, 17.065], [-0.409, 7.716, 17.09], [3.904, 2.975, 17.376], [-2.246, 5.592, 17.431], [-2.519, 8.717, 18.742], [-0.954, 3.338, 18.75], [1.818, 3.906, 19.119], [-4.343, 6.606, 19.07], [1.809, 1.051, 19.596], [0.267, 6.392, 19.579]]}}, {"contact_face": "(110)", "contact_strains_percent": [-1.9, -2.7], "area_angstrom2": 24.6, "formula": "C26Ga6Si24Zr14", "electron_barrier_eV": 0.63, "hole_barrier_eV": 2.28, "interface_energy_J_per_m2": 1.07, "rough_electron_barrier_at_the_opposite_face_eV": 0.54, "k_mesh": [6, 6, 1], "largest_force_eV_per_angstrom": 0.107, "relaxation_settled": true, "thickest_mixed_layer_angstrom": 0.0, "contact_atoms": 20, "contact_atoms_over_3.6_angstrom_from_the_semiconductors": 13, "structure_from_the_learned_potential": {"lattice_angstrom": [[4.615, 2.664, 0.0], [-4.615, 2.664, 0.0], [0.704, -2.412, 36.698]], "species": ["Ga", "Ga", "Zr", "Zr", "Zr", "C", "C", "Si", "Si", "C", "C", "Si", "C", "Si", "Si", "Si", "C", "C", "C", "Si", "Si", "Si", "C", "C", "C", "Si", "Si", "Si", "C", "C", "C", "Si", "Si", "Si", "C", "C", "C", "Si", "Si", "Si", "C", "C", "C", "Si", "Si", "Si", "C", "C", "C", "Si", "Si", "Si", "C", "C", "C", "Zr", "Zr", "Zr", "Ga", "Ga", "Zr", "Zr", "Zr", "Zr", "Ga", "Ga", "Zr", "Zr", "Zr", "Zr"], "cartesian_positions_angstrom": [[-0.685, 1.535, -12.649], [-3.016, 2.859, -12.631], [1.626, 2.85, -11.67], [-1.427, 2.933, -10.306], [-4.525, 2.892, -10.123], [0.682, 3.302, -9.662], [2.091, 3.724, -9.649], [2.934, 3.567, -7.885], [0.05, 3.484, -7.845], [-0.03, 5.326, -7.399], [-1.532, 2.663, -7.267], [-3.039, 3.597, -7.905], [1.53, 2.638, -7.13], [-1.534, 2.669, -5.35], [-0.004, 0.01, -5.397], [1.541, 2.657, -5.294], [1.533, 0.873, -4.728], [-1.525, 0.892, -4.731], [-0.004, 3.569, -4.733], [1.538, 0.888, -2.831], [-1.538, 0.888, -2.831], [0.0, 3.553, -2.831], [0.0, 1.776, -2.204], [1.538, 4.441, -2.204], [-1.538, 4.441, -2.204], [0.0, 1.776, -0.317], [1.538, 4.441, -0.317], [-1.538, 4.441, -0.317], [-1.538, 2.664, 0.307], [0.0, 0.0, 0.307], [1.538, 2.664, 0.307], [-1.538, 2.664, 2.2], [0.0, 0.0, 2.2], [1.538, 2.664, 2.2], [0.0, 1.776, 2.831], [1.538, 4.441, 2.831], [-1.538, 4.441, 2.831], [0.0, 1.774, 4.715], [1.538, 4.438, 4.715], [-1.539, 4.439, 4.715], [1.539, 0.885, 5.35], [-1.538, 0.887, 5.349], [-0.001, 3.55, 5.349], [-0.0, 3.55, 7.224], [-1.539, 0.884, 7.224], [1.538, 0.884, 7.225], [-4.616, 2.659, 7.856], [1.54, 2.662, 7.855], [-1.54, 2.662, 7.858], [-0.003, 0.029, 9.737], [1.51, 2.65, 9.736], [-1.506, 2.644, 9.738], [1.524, 0.894, 10.39], [-1.529, 0.888, 10.397], [0.002, 3.54, 10.398], [-1.551, 4.426, 12.001], [-3.072, 1.792, 12.001], [-0.002, 1.776, 12.541], [0.004, 4.412, 14.268], [2.335, 3.115, 14.269], [-2.321, 3.11, 15.14], [-0.725, 0.509, 16.711], [0.736, 3.041, 16.712], [-2.306, 3.107, 18.163], [0.005, 4.438, 19.162], [2.313, 3.106, 19.161], [0.004, 1.773, 20.129], [-3.022, 1.861, 21.622], [-1.577, 4.36, 21.623], [0.002, 1.783, 23.082]]}, "structure_relaxed_in_r2scan": {"lattice_angstrom": [[4.615, 2.664, 0.0], [-4.615, 2.664, 0.0], [0.702, -2.401, 36.618]], "species": ["Ga", "Ga", "Zr", "Zr", "Zr", "C", "C", "Si", "Si", "C", "C", "Si", "C", "Si", "Si", "Si", "C", "C", "C", "Si", "Si", "Si", "C", "C", "C", "Si", "Si", "Si", "C", "C", "C", "Si", "Si", "Si", "C", "C", "C", "Si", "Si", "Si", "C", "C", "C", "Si", "Si", "Si", "C", "C", "C", "Si", "Si", "Si", "C", "C", "C", "Zr", "Zr", "Zr", "Ga", "Ga", "Zr", "Zr", "Zr", "Zr", "Ga", "Ga", "Zr", "Zr", "Zr", "Zr"], "cartesian_positions_angstrom": [[-0.688, 1.525, -12.681], [-3.047, 2.85, -12.679], [1.622, 2.854, -11.646], [-1.434, 2.933, -10.411], [-4.512, 2.86, -10.176], [0.628, 3.291, -9.646], [2.02, 3.801, -9.624], [2.918, 3.581, -7.881], [0.042, 3.481, -7.845], [-0.03, 5.339, -7.406], [-1.534, 2.666, -7.24], [-3.018, 3.603, -7.949], [1.528, 2.635, -7.13], [-1.536, 2.671, -5.347], [-0.007, 0.012, -5.401], [1.54, 2.653, -5.302], [1.531, 0.875, -4.72], [-1.53, 0.892, -4.722], [-0.003, 3.567, -4.727], [1.538, 0.888, -2.831], [-1.538, 0.888, -2.831], [0.0, 3.553, -2.831], [0.0, 1.776, -2.204], [1.538, 4.441, -2.204], [-1.538, 4.441, -2.204], [0.0, 1.776, -0.317], [1.538, 4.441, -0.317], [-1.538, 4.441, -0.317], [-1.538, 2.664, 0.307], [0.0, 0.0, 0.307], [1.538, 2.664, 0.307], [-1.538, 2.664, 2.2], [0.0, 0.0, 2.2], [1.538, 2.664, 2.2], [0.0, 1.776, 2.831], [1.538, 4.441, 2.831], [-1.538, 4.441, 2.831], [0.0, 1.774, 4.719], [1.538, 4.439, 4.719], [-1.538, 4.439, 4.719], [1.539, 0.886, 5.348], [-1.538, 0.886, 5.348], [0.0, 3.55, 5.348], [0.001, 3.549, 7.235], [-1.538, 0.884, 7.235], [1.539, 0.884, 7.236], [-4.614, 2.659, 7.86], [1.541, 2.662, 7.86], [-1.538, 2.661, 7.86], [-0.002, 0.013, 9.75], [1.521, 2.652, 9.75], [-1.515, 2.646, 9.75], [1.528, 0.888, 10.393], [-1.529, 0.884, 10.399], [0.004, 3.538, 10.398], [-1.552, 4.413, 12.046], [-3.064, 1.793, 12.044], [0.006, 1.766, 12.426], [-0.004, 4.462, 14.297], [2.298, 3.103, 14.303], [-2.312, 3.107, 15.113], [-0.718, 0.514, 16.724], [0.729, 3.058, 16.72], [-2.304, 3.115, 18.149], [0.004, 4.445, 19.13], [2.313, 3.115, 19.111], [0.007, 1.779, 20.068], [-3.012, 1.874, 21.528], [-1.591, 4.358, 21.533], [-0.021, 1.792, 23.011]]}}], "notes_on_the_results": {"notes": ["in 1 of its 2 cells the two crystals have mixed, so the interface isn't abrupt: the barrier there is that of the mixed layer found, and not of the contact's own crystal and face, and the interface energy includes the heat of that reaction, as far as this thin cell and short search let it go", "the search could add or remove atoms at the chemical potentials given, as if from a reservoir, and the interface energy includes what that gained; had the two crystals been their only source, with pure elements left over, the same cells would give 1.52 J/m², or less if those elements reacted in turn"]}, "run_times": ["structure search with the learned potential PET-MAD, 3 runs (70 to 159 atoms): 323 to 633 s each on 16 vCPUs (AMD EPYC).", "r²SCAN relaxation in our DFT code, 2 runs (70 to 159 atoms): 122 to 317 s each on 16 vCPUs (Intel Xeon).", "r²SCAN single point in our DFT code (159 atoms): 768 s on 16 vCPUs (Intel Xeon).", "r²SCAN single point in our DFT code (70 atoms): 151 s on 16 vCPUs (Intel Xeon)."]}